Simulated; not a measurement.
{"property": "XPS core-level shifts at a defect", "host": "germanium", "formula": "Ge", "space_group": "Fd-3m", "defect": "Sb on a site of Ge next to an interstitial H", "symbol": "Sb_Ge–H_i(0)", "charge": 0, "series": ["Core-level shifts of Sb in germanium", "Core-level shifts of the host's atoms around a guest on a site of Ge next to an interstitial H in germanium"], "method": "Every value is calculated by DFT, and not measured, in the plane-wave PAW program VASP 6.6.1. The cell has 216 sites, on the measured lattice (at 298 K, doi:10.1107/S0021889875010965), with one mean-value k-point, a cutoff of 410 eV, a finer grid for the density than usual and the PAW files Ge_GW, H and Sb_d_GW. The Ge that gets a hole has Ge_d_GW instead, whose d shell is in the valence, both with the hole and without, but not in the relaxation or the table of atoms. The start is the lowest state of this charge in an earlier search of many sites, shapes and spins, in r²SCAN and HSE06. Its relaxation is in the meta-GGA r²SCAN, as a closed shell. That state's bonds, charges and core levels are used to choose at most three atoms, within 5.5 Å of the defect. On that structure, r²SCAN, the screened hybrid HSE06 and the GGA PBEsol give each one's binding energy as the difference of two total energies (ΔSCF), without and with a whole core hole. Its electron leaves the cell, the valence electrons relax, and the atoms and the other core electrons are held. The hole has no spin, and there is no spin–orbit coupling. Such an energy holds a constant of the PAW file, so only its shift is given, from a reference in the same supercell. Our own code aligns each cell with the perfect one by its far atoms' core levels, and takes out the potential of a charged defect's images, as Kumagai and Oba's point charges (Phys. Rev. B 89, 195205) in the crystal's calculated static permittivity. Bader charges are from critic2, with the smooth valence density summed in the whole density's basins, so they can differ from all-electron ones. The warm-ups start from neutral atoms' density, which in a charged cell draws a harmless warning from VASP's mixer (BRMIX).", "definitions": "A positive shift is to a higher binding energy. It's that between two peaks of one sample, with one Fermi level, in the limit of few defects. A defect that moves the Fermi level also moves all the peaks together, which isn't counted. A charged defect's own potential is counted, with no screening by free carriers or by a nearby defect of the other sign. The initial-state part is from the Kohn–Sham core level in the ground state, and the screening part is the rest, which is negative where the electrons screen the hole better than at the reference. The final state is the one that an SCF with a closed shell reached, and there are no satellites, widths or intensities. Few atoms lie beside a dilute defect, so a shift doesn't show that its peak could be seen. A small v is a vacancy.", "lab_check": "This method missed its lab check, whose mark was a mean miss of 25%. On 36 shifts of a host's atom with one or two known bonds changed, r²SCAN's mean miss was 0.63 eV, or 56% of the measured shifts' mean size (59% in HSE06 and 52% in PBEsol). Of the 34 that were measured at 0.3 eV or more, it gave 33 the right sign and 1 almost no shift, but it gave the smaller shift of Si–H in silicon the wrong sign. All are lines of O, C, Si, Ge or As, so no metal's line was checked, and none was measured at a lone defect in a bulk crystal. They are of the same bond at a surface, at an interface or in a film, where its strain, screening and charge differ. Our shift was too large in 13 of the 14 where our defect was charged (mostly O–H), and too small in 15 of the 22 where it was neutral. On 6 shifts between two forms of a guest, mostly in heavily doped or implanted samples, r²SCAN's mean miss was 2.55 eV (89%), with every sign right. Most of that miss is from two shifts in SiO₂ between forms of opposite charge, which it made about 2.5 times too large.", "known_error": "In our tests in r²SCAN, a cell about twice as large moved 35 shifts at 16 charged defects by a mean 0.02 eV (1.5% of their mean size) and at most 0.08, and 12 shifts at 6 neutral ones by a mean 0.04 eV (6%) and at most 0.15, at a deep defect in silicon. A cutoff of 600 eV with harder PAW files for the light elements moved 20 shifts by a mean 0.01 eV (0.7%). Like atoms' core levels in the perfect cells differ by up to 0.04 eV, and mostly by under 0.01, so a shift of under 0.1 eV means little. Searching 61 defects again, with three times the random moves, found a lower state at 7 of their 183 stable charges (4%).", "notes": ["H has no core level.", "With one k-point, atoms that should be alike beside a deep defect in silicon can differ in their places and shifts, and the most shifted of them is the one given. This host's narrow gap probably gives it the same error."], "lines": [{"line": "Sb 3d", "atom": "Sb2", "which": "the defect's own Sb", "neighbours_in_r²SCAN": "4 Ge at 2.62 to 3.03 Å", "Bader_charge_in_r²SCAN_e": 0.01, "against": "the line of Sb_Ge(+1) in the same crystal", "shift_eV": {"r²SCAN": -0.8, "HSE06": -0.81, "PBEsol": -0.72}, "agreement_between_methods": "The three methods agree on the sign. They span 0.09 eV, or 12% of their mean size.", "parts_in_r²SCAN_eV": {"initial_state": -0.81, "screening": 0.01}, "alignment_and_images_included_in_r²SCAN_eV": -0.15, "reference_sites_in_r²SCAN": [{"neighbours": "4 Ge at 2.62 to 2.63 Å", "Bader_charge_e": -0.01}]}, {"line": "Ge 2p", "atom": "Ge3", "which": "the Ge whose bonds the defect changes most, or one of several such, which is on or near a site of its own, 1.6 Å from the nearest part of the defect", "neighbours_in_r²SCAN": "1 H at 1.60 Å, 3 Ge at 2.42 Å and 1 Sb at 3.03 Å", "Bader_charge_in_r²SCAN_e": 0.26, "against": "the line of Ge in the perfect crystal", "shift_eV": {"r²SCAN": -0.23, "HSE06": -0.23, "PBEsol": -0.22}, "agreement_between_methods": "The three methods agree on the sign. They span 0.01 eV, or 4% of their mean size.", "parts_in_r²SCAN_eV": {"initial_state": -0.28, "screening": 0.05}, "alignment_and_images_included_in_r²SCAN_eV": 0.03, "reference_sites_in_r²SCAN": [{"neighbours": "4 Ge at 2.45 Å", "Bader_charge_e": 0.0}]}], "structure_in_r²SCAN": {"shape": "One H lies between the sites, with 1 Ge at 1.60 Å. One Sb lies on a 4-fold site of Ge, with 4 Ge at 2.62 to 3.03 Å. Those two atoms are 4.63 Å apart.", "largest_force_eV_per_Å": 0.03, "triplet_above_the_closed_shell_at_this_structure_and_k_point_eV": 0.71, "references": {"Sb_Ge(+1)": "One Sb lies on a 4-fold site of Ge, with 4 Ge at 2.62 to 2.63 Å."}, "primitive_cell_Å": ["0.0000 2.8289 -2.8289", "-2.8285 -2.8288 0.0000", "0.0000 2.8289 2.8289"], "supercell_matrix": [[3, 6, 3], [3, 0, 3], [3, 0, -3]], "nearest_image_Å": 17}, "run_times": ["r²SCAN relaxation in VASP, with core levels and a triplet's single point, 2 runs (216 to 217 atoms): 894 to 1,957 s each on 16 vCPUs (AMD EPYC, Intel Xeon).", "r²SCAN relaxation of the perfect cell in VASP, with core levels (216 atoms): 403 s on 16 vCPUs (AMD EPYC).", "r²SCAN single point in VASP, and its Bader charges in critic2, 3 runs (216 to 217 atoms): 751 to 1,052 s each on 16 vCPUs (AMD EPYC).", "r²SCAN single points without a core hole and with each, in VASP, from a semilocal warm-up, 4 runs (216 to 217 atoms): 804 to 1,184 s each on 16 vCPUs (AMD EPYC, Intel Xeon).", "HSE06 single point without a core hole, in VASP, from a semilocal warm-up, 5 runs (216 to 217 atoms): 1,335 to 2,547 s each on 16 vCPUs (AMD EPYC, Intel Xeon).", "HSE06 single point with a core hole, in VASP, from a semilocal warm-up, 4 runs (216 to 217 atoms): 1,995 to 4,108 s each on 16 vCPUs (AMD EPYC).", "PBEsol single points without a core hole and with each, in VASP, from a semilocal warm-up, 4 runs (216 to 217 atoms): 379 to 497 s each on 16 vCPUs (AMD EPYC).", "PBEsol single point without a core hole, in VASP, from a semilocal warm-up (216 atoms): 180 s on 16 vCPUs (AMD EPYC)."]}